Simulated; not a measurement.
{"formula": "Tl2VBr4F2", "space_group": "I4/mmm", "property": "refractive index and optical absorption", "method": {"name": "r²SCAN+U+rVV10 by independent particles, moved to HSE06's gap, without excitons, local fields, phonons or spin–orbit coupling", "program": "dft", "known_error": "We have no test on magnets, and in our tests on 54 other crystals with direct gaps over 1.2 eV, it missed the refractive index measured below the gap by 3% on average."}, "notes": ["In a magnet one shift for all transitions is crude, and those within an ion's own shell, which colour many such crystals, are missing. If p, d or f levels of Tl form a band edge, spin–orbit coupling mixes them, which can brighten a weak or forbidden transition, though not one that parity forbids.", "HSE06 can hold up moments and open a false gap in a compound that is really a metal, as many with one d electron or a mixed valence are.", "The onsets share the error of HSE06's gap. In our tests on 44 magnetic insulators of 3d metals, HSE06 missed the measured gap, mostly an edge of absorption, by 0.7 eV on average, and was usually too wide.", "The remaining notes are on the crystal's structure and ground state.", "In our tests on five chlorides and bromides, the gap in r²SCAN with a U was up to 1.5 eV too narrow. We have tested no fluoride, whose gap may be several eV too narrow.", "r²SCAN+U+rVV10 can choose the wrong magnetic order, or give one to a crystal that really has none.", "A U can give moments to a compound with one d electron that really has none, as it does the metal SrVO₃, and VO₂, whose ions really pair."], "caution": "Some of these results are doubtful; see the notes after them.", "structure": {"cell": {"a": 7.404, "c": 8.545}, "sites": [["Tl", "4d", 0, 0.5, 0.25], ["V", "2a", 0, 0, 0], ["Br", "8h", 0.2416, 0.2416, 0], ["F", "4e", 0, 0, 0.206]], "relaxed_in": "r²SCAN+U+rVV10 (U = 1 eV on V)", "starting_structure": "a calculated one, made by putting other elements into a structure from the Materials Project or the Crystallography Open Database and relaxing it with the learned potential PET-OMat"}, "values": {"refractive_index_at_long_wavelengths": 2.15, "electronic_permittivity": 4.61, "refractive_index_at_589_nm": 2.29, "refractive_index_at_589_nm_by_polarisation": {"across c": 2.34, "along c": 2.2}, "birefringence_at_long_wavelengths": 0.094, "birefringence_at_589_nm": 0.138, "abbe_number": null, "onset_of_direct_absorption_at_1_per_μm_eV": 2.27, "onset_above_band_gap_eV": 0.3, "onset_of_direct_absorption_at_10_per_μm_eV": 3.62, "direct_absorption_at_589_nm_per_μm": 0.19, "efficiency_of_an_ideal_solar_cell_0.5_μm_thick_by_direct_absorption_percent": 14.0}, "ground_state": {"method": "r²SCAN+U+rVV10", "program": "dft", "energy_above_hull_meV_per_atom": 51, "magnetic_order": "antiferromagnetic"}, "notes_on_the_results": {"notes": ["Every transition is moved up by 0.92 eV, which makes the least direct gap 1.99 eV, as in HSE06. That is also its band gap, to within 0.02 eV.", "The transition across r²SCAN+U+rVV10's least direct gap is forbidden or nearly so: its Kane energy 2|p|²/m is under 0.01 eV. The first transition at that point whose mean Kane energy is 1 eV or more lies 2.16 eV higher.", "The polarisations' onsets lie close together: their spread, from where one reaches 1 per μm to where all do, is 0.03 eV.", "Up to 9 eV, the mean ε₂, smoothed by 0.1 eV, has peaks of 0.36 at 2.5 eV and 8.5 at 6.2 eV.", "Light of 589 nm lies above the direct gap, so the index there is the real part of a complex one, which we haven't tested and which can change fast with the wavelength. The mean index rises by 0.0511 from 656 to 486 nm, for an Abbe number of 25.4, which doesn't count, since the crystal absorbs at or near those wavelengths.", "Sunlight (AM1.5G) offers 15.3 mA/cm² above the band gap of 1.97 eV, of which a film 500 nm thick on a mirror, with no reflection at its front, absorbs 9.2. With only the radiative loss of a perfect absorber with that gap, a film's efficiency would be 14.0%.", "The remaining notes are on the crystal's structure and ground state.", "The crystal's relaxation began in space group Fmmm with 9 atoms in the primitive cell, and ended within 0.03 Å of the higher symmetry of space group I4/mmm."]}, "run_times": {"this_property": ["HSE06 single point with band energies (18 atoms, 3×3×3 k-mesh, bands at 5 k-points, spin-polarised): 48 s on 16 vCPUs (Intel Xeon).", "r²SCAN+U+rVV10 single point with independent-particle optics (18 atoms, 96 k-points, 48-point k-mesh for the optics, 176 bands, k·p interpolation between the k-points, spin-polarised): 1.9 min on 16 vCPUs (Intel Xeon).", "r²SCAN+U+rVV10 single point with independent-particle optics (18 atoms, 96 k-points, 1 k-point for the optics, 38 empty bands, spin-polarised): 45 s on 16 vCPUs (Intel Xeon).", "Together these used 56 vCPU-minutes."]}}